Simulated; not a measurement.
{"formula": "VO(SO4)", "space_group": "Pnma", "property": "lattice thermal conductivity", "of": {"temperature_K": 300}, "method": {"name": "the phonons' Boltzmann equation with three-phonon, four-phonon and isotope scattering but none by spins, and wave-like tunnelling between branches, on forces from r²SCAN+U", "program": "The DFT code, and phono3py 4.13, with our own scripts for the force constants, the four-phonon rates and the isotopes' scattering", "known_error": "In our test of r²SCAN near 300 K on 44 crystals that are bonded in three dimensions, it lay typically 13% above single crystals' measured values and 50% above polycrystals', and one in ten was off by a factor of 2. None of those was a metal or a magnet, or held hydrogen. Our first tests had four-phonon rates from the quartic constants alone. With this record's method, on r²SCAN's or r²SCAN+rVV10's forces from the DFT code, 68 crystals' conductivities near 300 K lay a median of 12% above their measured values, and missed them by a factor of 1.3 on average. Most of those have no molecular ion."}, "notes": ["The conductivity is a mean over directions, for the perfect lattice as it is at 0 K, whether or not that survives to this temperature.", "The force constants were fitted to the forces in 50 randomly displaced supercells, with Born charges found by perturbation theory with PBEsol+U, on the crystal as relaxed in that, with a U of 2.4 eV on V.", "The forces are those of the antiferromagnetic state that was calculated, at 0 K. Heat that the spins carry is left out, and so is their scattering of phonons. That scattering would lower the lattice's part, above all where the spins are disordered. In our test at 300 K, MnF₂, MnO and MnTe, and NiO and Fe₂O₃ with a U, came out at 0.7 to 1.4 times their measured conductivities, but Cr₂O₃ at 3.4 times.", "The strongest bonds set the cubic forces' share, which says little of a loosely held atom.", "The carriers' medians are weighted by the heat that each mode carries, and that of the free path needn't be the product of the other two. These medians follow whichever modes still carry the heat, so more scattering can raise them.", "The carriers' speed along a direction is only its part that way, and the figures that name no direction are of the mean.", "Branches are counted from the lowest at each wavevector.", "The phonons' mesh has 175 wavevectors, and a listed mode's share of the heat is that of all its equivalent wavevectors together. The modes nearest Γ also stand for the longer waves that the mesh misses, so their shares, and those of the lowest frequencies, depend on the mesh.", "Tunnelling between branches is in the conductivity, and is left out of the shares of the heat and of the medians.", "The grains' walls are taken to scatter every phonon. The values by axis within one grain have the bulk crystal's tunnelling.", "An element's sites are numbered in the order in which the structure lists them.", "The heat capacity and the diffusivity too are the vibrations' alone.", "Wavevectors q are in the reciprocal axes of the conventional cell.", "The remaining notes are on the crystal's structure and ground state.", "r²SCAN+U can choose the wrong magnetic order, or give one to a crystal that really has none.", "A U can give moments to a compound with one d electron that really has none, as it does the metal SrVO₃, and VO₂, whose ions really pair."], "values": {"conductivity_W_per_m_K": 4.4, "conductivity_by_axis_W_per_m_K": {"a": 4.5, "b": 5.7, "c": 2.8}, "isotopically_pure_conductivity_W_per_m_K": 4.4, "conductivity_in_100_nm_grains_W_per_m_K": 3.5, "conductivity_by_axis_within_one_100_nm_grain_W_per_m_K": {"a": 3.7, "b": 4.7, "c": 2.1}, "frequency_below_which_heat_is_carried_in_100_nm_grains_cm-1": {"50%": 92, "90%": 394}, "percent_of_heat_by_the_lowest_three_branches_in_100_nm_grains": 40, "lattice_thermal_diffusivity_mm2_per_s": 1.9, "isochoric_heat_capacity_MJ_per_m3_K": 2.25, "heat_carriers": {"median_free_path_nm": 13, "median_speed_km_per_s": 3.2, "median_lifetime_ps": 3.9, "percent_of_heat_capacity_that_carries_half_the_heat": 1.5}, "heat_carriers_along_the_best_direction": {"median_speed_km_per_s": 2.7, "median_lifetime_ps": 3.0, "percent_of_heat_capacity_that_carries_half_the_heat": 1.3}, "heat_carriers_along_the_worst_direction": {"median_speed_km_per_s": 2.7, "median_lifetime_ps": 9.1, "percent_of_heat_capacity_that_carries_half_the_heat": 0.23}, "frequency_below_which_heat_is_carried_cm-1": {"50%": 78, "90%": 344}, "percent_of_heat_by_frequency_cm-1": {"0 to 100": 62, "100 to 200": 20, "200 to 300": 5, "300 to 400": 5, "400 to 500": 1, "500 to 600": 0, "600 to 700": 0, "700 to 800": 0, "800 to 900": 2, "over 900": 5}, "percent_of_heat_by_branch": {"1": 20, "2": 18, "3": 10, "4": 6, "5": 9, "6": 2, "7 to 84": 34}, "modes_that_carry_the_most_heat": [{"branch": 1, "at": "q = (0, 1/7, 0)", "equivalent_wavevectors": 2, "frequency_cm-1": 23, "speed_km_per_s": 3.6, "lifetime_ps": 46, "percent_of_heat": 3.4}, {"branch": 5, "at": "q = (0, 1/7, 1/5)", "equivalent_wavevectors": 4, "frequency_cm-1": 75, "speed_km_per_s": 7.2, "lifetime_ps": 4.7, "percent_of_heat": 2.8}, {"branch": 2, "at": "q = (0, 0, 1/5)", "equivalent_wavevectors": 2, "frequency_cm-1": 38, "speed_km_per_s": 4.0, "lifetime_ps": 21, "percent_of_heat": 2.4}, {"branch": 3, "at": "q = (0, 0, 1/5)", "equivalent_wavevectors": 2, "frequency_cm-1": 40, "speed_km_per_s": 4.1, "lifetime_ps": 20, "percent_of_heat": 2.4}, {"branch": 2, "at": "q = (0, 1/7, 0)", "equivalent_wavevectors": 2, "frequency_cm-1": 25, "speed_km_per_s": 3.4, "lifetime_ps": 38, "percent_of_heat": 2.4}, {"branch": 2, "at": "q = (1/5, 0, 0)", "equivalent_wavevectors": 2, "frequency_cm-1": 41, "speed_km_per_s": 4.2, "lifetime_ps": 18, "percent_of_heat": 2.4}, {"branch": 1, "at": "q = (1/5, 0, 0)", "equivalent_wavevectors": 2, "frequency_cm-1": 32, "speed_km_per_s": 3.4, "lifetime_ps": 28, "percent_of_heat": 2.3}, {"branch": 1, "at": "q = (1/5, 1/7, 1/5)", "equivalent_wavevectors": 8, "frequency_cm-1": 47, "speed_km_per_s": 3.2, "lifetime_ps": 10, "percent_of_heat": 2.2}], "heat_capacity_weighted_anharmonic_linewidth_percent_of_frequency": 2.2, "cubic_forces_at_classical_thermal_displacements_percent_of_harmonic": 13, "four_phonon_percent_of_heat_carrying_phonons_scattering": 11, "tunnelling_percent_of_conductivity": 10}, "structure": {"cell": {"a": 7.249, "b": 6.299, "c": 7.215}, "sites": [["V", "4c", 0.1624, 0.25, 0.2328], ["S", "4c", 0.3751, 0.25, 0.6283], ["O", "4c", 0.0474, 0.25, 0.9814], ["O", "4c", 0.2113, 0.25, 0.5072], ["O", "4c", 0.3781, 0.25, 0.1785], ["O", "8d", 0.1271, 0.564, 0.2517]], "relaxed_in": "r²SCAN+U (U = 1 eV on V)", "starting_structure": "a measured one from the Crystallography Open Database"}, "ground_state": {"method": "r²SCAN+U", "program": "dft", "energy_above_hull_meV_per_atom": 0, "magnetic_order": "antiferromagnetic"}, "notes_on_the_results": {"notes": ["The isotopes' scattering is by Tamura's formula, with each atom's density of modes from our own sum over 11,904 wavevectors, in place of phono3py's widths.", "The four-phonon rates are our own sum of the golden rule. Beside the quartic constants, their amplitude has the cubic ones in second order, which cancel much of the quartic term where stiff bonds swing.", "Resonances, which the three-phonon rates already count, are subtracted from the four-phonon ones, and a rate that then falls below zero is set to zero.", "The conductivity would be 14% higher without four-phonon scattering, and unchanged in the relaxation-time approximation.", "Our own correction for the longest sound waves, which phono3py's mesh samples poorly, gives 13% of the conductivity.", "Tunnelling isn't calculated again for the mean values without four-phonon scattering, with one isotope of each element and in grains, but is held at 0.45 W/(m K).", "By the fitted force constants, the lowest optical mode at Γ is 58 cm⁻¹, with 96% of its kinetic energy on O (49% on O1 and 42% on O4); and the lowest mode of the waves that double the cell, at q = (0, 0, 1/2), is 51 cm⁻¹, with 92% of its kinetic energy on O (39% on O4 and 36% on O1).", "A separate calculation of its harmonic spectrum, by frozen waves, found no imaginary mode at its own wavevectors."]}, "run_times": {"this_property": ["Drawing of randomly displaced supercells: 2 s on 4 vCPUs (AMD EPYC).", "r²SCAN+U single point, 54 runs (spin-polarised): from 30 s (84 atoms, 6 k-points) to 3.6 min (140 atoms, 12 k-points) on 16 vCPUs (AMD EPYC), summing to 72 min.", "PBEsol+U single point, 2 runs (28 atoms, 36 k-points, spin-polarised): 34 to 36 s each on 4 vCPUs (AMD EPYC).", "PBEsol+U single point (28 atoms, 120 k-points, spin-polarised): 30 s on 16 vCPUs (AMD EPYC).", "PBEsol+U search for the lowest filling of the orbitals (28 atoms, 8 k-points, spin-polarised, light settings): 12 s on 4 vCPUs (AMD EPYC).", "PBEsol+U relaxation (28 atoms, 36 k-points, spin-polarised, 7 steps): 25 s on 16 vCPUs (AMD EPYC).", "PBEsol+U single point with band energies, 3 runs (28 atoms, 120 k-points, spin-polarised): from 38 s (bands at 13 k-points) to 60 s (bands at 55 k-points) on 16 vCPUs (AMD EPYC), summing to 2.3 min.", "PBEsol+U DFPT permittivity and Born charges with their ground state (28 atoms, 48 k-points, 192-point k-mesh for the field's response in a reduced basis, spin-polarised): 5.6 min on 16 vCPUs (AMD EPYC).", "phono3py and our own script, phonon Boltzmann transport with three-phonon scattering and randomly sampled four-phonon processes, after a fit of force constants to given forces (28 atoms, 175 three-phonon q-points): 18 min on 16 vCPUs (AMD EPYC).", "Together these used 26 vCPU-hours."]}}